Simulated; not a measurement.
{"property": "hyperfine couplings of a paramagnetic defect, as ESR and ENDOR would see them", "host": "monoclinic HfO₂", "formula": "HfO2", "defect": "Mo on a site of Hf", "symbol": "Mo_Hf", "charge": 1, "spin_S": "1/2", "method": "Every coupling is calculated by DFT, and not measured, in the plane-wave PAW program VASP 6.6.1 (a patched build), with the tensors as in Szász, Hornos, Marsman and Gali (Phys. Rev. B 88, 075202). Each is under its method's name: the screened hybrid HSE06; DD-PBE0, an unscreened hybrid with a share of 1/ε∞ = 0.22 of exact exchange (with ε∞ from r²SCAN in our DFT code); the meta-GGA r²SCAN; or the GGA PBEsol. With less exact exchange a trapped carrier tends to spread further. The cell has 144 sites, on r²SCAN's lattice from our DFT code, with the Γ point alone, a cutoff of 400 eV and the PAW files Hf_sv, Mo_sv_GW and O. The starting structure and the spin came from an earlier search over sites, shapes and spins, in r²SCAN and HSE06 in our DFT code. HSE06 relaxed it at that spin, aiming at forces under 0.05 eV/Å. Each method was then made self-consistent at that one structure and spin, from HSE06's orbitals. The contact term includes VASP's perturbative term for the core's polarisation at Mo and O, which VASP finds with a GGA's potential in every method. It leaves out the frozen core's polarisation at Hf. No quadrupole coupling is given for Hf, as the field gradient there depends too much on the PAW file or on spin–orbit coupling. The calculation is scalar-relativistic, with no spin–orbit coupling, and so has no g shift and no orbital term. It has no vibrations either. Nuclear spins, moments and abundances are from EasySpin's table, after Stone (IAEA INDC(NDS)-0658 and 0650).", "lab_check": "For transition-metal guests' own nuclei, the method missed its check against 28 measured couplings: HSE06's median error in a coupling's size was 39%, with 8 within 30%. DD-PBE0's was 39%, r²SCAN's 51% and PBEsol's 48%. Even the 16 d³ and d⁵ ions of V to Fe, which have little orbital moment, were all too small in size in HSE06, by 30 to 57%. The 5 d⁷ and d⁸ ions of Co, Ni and Cu, whose orbital term is left out, were all too large, by 15 to 216%. For nuclei other than transition-metal guests' own, the method passed its check against 73 measured couplings of 45 centres: HSE06's median error in a coupling's size was 7%, with 65 within 30%. DD-PBE0's was 7%, r²SCAN's 10% and PBEsol's 19%. HSE06's median error in 16 measured quadrupole couplings' sizes was 8%, and 58 of 71 centres had the point group of their source's model. Signs weren't checked, and many of the measured values were read from abstracts or from others' tables. Another 8 measured centres have no finished calculation.", "known_error": "In tests in HSE06 on a few centres, the largest coupling of the atom with the most spin changed by up to 7% in a cell twice as large (5 centres, in SiC, AlN, Si₃N₄ and HfO₂), by up to 3% with a higher cutoff and finer grids (9 centres), and by under 1% when relaxed further (10). In the first two of those tests, weaker couplings changed by up to 11% and 6%. All of those were at the Γ point. For five more centres in smaller cells of InGaZnO₄, In₂O₃ and ZnO, three of them at a mean-value point, the higher cutoff and finer grids changed none by over 4%. In narrower gaps the spin reaches further, and the errors are larger: for Se⁺ in Si, in PBEsol, 512 sites on a mesh changed the nearest Si's coupling by about 20%, and a weaker one by over a factor of two. Each PAW file was tested on a few small radicals or free ions, against all-electron X2C in PySCF in the same functional, with the coupling's operator by our own code. Each isotope below has VASP's error in a for the worst test with s-like spin, and for the worst with pure p or d spin, whose a comes from polarisation alone, where there was such a test. Those errors are percentages of the all-electron HSE06 value, and a positive one lies on the side away from zero. With p or d spin, much of r²SCAN's and PBEsol's difference from HSE06 in a is this error in the core's treatment, so b and the atoms' spins compare the functionals more fairly. The field gradients weren't tested in that way. Quadrupole couplings of B, Zn, Ga, Ge and In may be somewhat off. Searching 47 defects again, with three times the random moves, found a state that was over 0.1 eV lower at 5 of their 154 stable charges (3%), all in oxides.", "definitions": "Couplings are for H = S·A·I, with the state's whole spin S, and include the sign of the isotope's magnetic moment. The isotropic part a is the contact term. The axial part b is half of the dipolar principal value of largest size, so an axial tensor has a + 2b along its axis and a − b across it. At g = 2, 28.0 MHz splits a line by 1 mT. Vzz is the electric field gradient's principal value of largest size, and η is |Vxx − Vyy|/|Vzz|. In the methods other than HSE06, b and Vzz are from the principal values whose axes lie nearest to HSE06's. An atom's spin is the net spin, in electrons, of all the space that is nearer to it than to any other atom, so a vacancy's is shared among its neighbours. The parts by angular momentum are those within its PAW sphere, which misses much of a diffuse orbital and can take in some of a neighbour's. Places are in Å from the defect's middle. They and the axes are in the Cartesian frame of the primitive cell below. A small v is a vacancy.", "notes": ["Spin lies in the d shell of Mo. Except in high-spin d⁵ and octahedral d³, the missing orbital term can change its couplings by up to a factor of three, or even their sign."], "structure_in_HSE06": {"in_words": "One Mo lies on a 7-fold site of Hf, with 7 O at 1.89 to 2.26 Å.", "atoms_as_element_x_y_z_spin": ["Mo 0.00 0.00 0.00 0.83", "O 1.08 -1.38 -0.69 0.02", "O 1.54 1.14 0.25 0.03", "O 0.68 -0.59 1.80 0.02", "O -1.52 -1.02 0.92 0.02", "O -0.62 1.47 -1.35 0.03", "O -1.13 -0.96 -1.60 0.01", "O -1.10 1.58 1.20 0.01"]}, "spin_on_all_atoms_by_element": {"HSE06": {"Hf": 0.02, "Mo": 0.83, "O": 0.15}, "DD-PBE0": {"Hf": 0.02, "Mo": 0.82, "O": 0.16}, "r²SCAN": {"Hf": 0.03, "Mo": 0.81, "O": 0.16}, "PBEsol": {"Hf": 0.04, "Mo": 0.76, "O": 0.2}}, "isotopes": {"⁹⁵Mo": {"I": "5/2", "γ/2π_MHz/T": -2.788, "Q_barn": -0.022, "natural_abundance_percent": 15.92, "tests_on_radicals": {"with pure d spin": {"all_electron_a_in_HSE06_MHz": 182, "VASP's_error_percent": {"HSE06": -7, "r²SCAN": -14, "PBEsol": -7}}}}, "¹⁷⁷Hf": {"I": "7/2", "γ/2π_MHz/T": 1.728, "Q_barn": 3.37, "natural_abundance_percent": 18.6, "tests_on_radicals": {"with pure d spin": "none", "with s-like spin": {"all_electron_a_in_HSE06_MHz": 511, "VASP's_error_percent": {"HSE06": 10, "r²SCAN": 10, "PBEsol": 12}}, "VASP's_error_in_b_in_HSE06_percent": -7}}, "¹⁷O": {"I": "5/2", "γ/2π_MHz/T": -5.774, "Q_barn": -0.0256, "natural_abundance_percent": 0.038, "tests_on_radicals": {"with s-like spin": {"all_electron_a_in_HSE06_MHz": -275, "VASP's_error_percent": {"HSE06": 3, "r²SCAN": 15, "PBEsol": 6}}, "with pure p spin": {"all_electron_a_in_HSE06_MHz": -58.8, "VASP's_error_percent": {"HSE06": 5, "r²SCAN": 69, "PBEsol": 19}}, "VASP's_error_in_b_in_HSE06_percent": 2}}}, "about_the_shells": "No symmetry was imposed on the runs. The approximate point group has those of the crystal's operations that keep the nearby atoms within 0.07 Å (0.2 Å in a flexible network, if its bonds match), and the main spins and their couplings within 15%, in HSE06 or on a mesh if one was run. Spins and tensors are averaged over it, since the supercell and its k-point often have less symmetry than the defect. Where they split like nuclei by more than that, the group found is too low. A shell is the nuclei of one element that lie about as far from the defect's middle and whose principal values match within about 5% of the largest, by symmetry or by chance. Its values are their mean, and its place, neighbours and axis are those of one of them. Only the defect's own atoms, those with the most spin and the most strongly coupled are given, and none that lies nearly as close to the defect's image in the next cell. The values are for one frozen structure, whose spin can be gathered on fewer atoms than ESR finds. A real centre that hops or tunnels between like distortions shows their average, and one on another of the host's sites may differ.", "approximate_point_group": "C1", "shells": [{"nucleus": "⁹⁵Mo", "count": 1, "role": "the defect's own and the one with the most spin in HSE06", "place_Å": "0.00 0.00 0.00", "neighbours": "7 O at 1.89 to 2.26 Å", "spin_on_each_atom": {"HSE06": 0.827, "DD-PBE0": 0.822, "r²SCAN": 0.815, "PBEsol": 0.76}, "spin_in_its_sphere_in_HSE06": {"s": 0.003, "p": 0.001, "d": 0.769, "f": 0.001}, "isotropic_a_MHz": {"HSE06": 86.8, "DD-PBE0": 87.8, "r²SCAN": 81.9, "PBEsol": 58.9}, "core's_part_of_a_in_HSE06_MHz": 19.6, "axial_b_MHz": {"HSE06": -36.0, "DD-PBE0": -35.7, "r²SCAN": -33.2, "PBEsol": -33.6}, "principal_values_in_HSE06_MHz": [138, 108, 14.8], "axis_of_b_in_HSE06": "0.95 -0.23 0.23", "quadrupole_coupling_eQVzz/h_MHz": {"HSE06": 10.6, "DD-PBE0": 10.5, "r²SCAN": 10.0, "PBEsol": 9.67}, "η_in_HSE06": 0.23}, {"nucleus": "¹⁷⁷Hf", "count": 1, "place_Å": "0.38 -2.11 -2.64", "from_the_nearest_atom_with_the_most_spin_Å": 3.41, "neighbours": "7 O at 2.04 to 2.23 Å", "spin_on_each_atom": {"HSE06": 0.005, "DD-PBE0": 0.005, "r²SCAN": 0.006, "PBEsol": 0.007}, "spin_in_its_sphere_in_HSE06": {"s": 0.001, "p": 0.001, "d": 0.004}, "isotropic_a_MHz": {"HSE06": 23.5, "DD-PBE0": 23.9, "r²SCAN": 24.6, "PBEsol": 27.8}, "axial_b_MHz": {"HSE06": 1.14, "DD-PBE0": 1.16, "r²SCAN": 1.08, "PBEsol": 1.32}, "principal_values_in_HSE06_MHz": [25.8, 22.6, 22.0], "axis_of_b_in_HSE06": "-0.01 0.50 0.87"}, {"nucleus": "¹⁷O", "count": 1, "place_Å": "1.08 -1.38 -0.69", "from_the_nearest_atom_with_the_most_spin_Å": 1.89, "neighbours": "1 Mo at 1.89 Å and 2 Hf at 2.16 to 2.20 Å", "spin_on_each_atom": {"HSE06": 0.024, "DD-PBE0": 0.025, "r²SCAN": 0.025, "PBEsol": 0.034}, "spin_in_its_sphere_in_HSE06": {"p": 0.001}, "isotropic_a_MHz": {"HSE06": 3.53, "DD-PBE0": 3.4, "r²SCAN": 0.29, "PBEsol": 3.46}, "core's_part_of_a_in_HSE06_MHz": 0.68, "axial_b_MHz": {"HSE06": -7.42, "DD-PBE0": -7.37, "r²SCAN": -7.25, "PBEsol": -6.91}, "principal_values_in_HSE06_MHz": [15.0, -11.3, 6.86], "axis_of_b_in_HSE06": "0.58 0.28 0.76", "quadrupole_coupling_eQVzz/h_MHz": {"HSE06": 3.1, "DD-PBE0": 3.09, "r²SCAN": 3.06, "PBEsol": 2.82}, "η_in_HSE06": 0.66}, {"nucleus": "¹⁷O", "count": 1, "place_Å": "1.54 1.14 0.25", "from_the_nearest_atom_with_the_most_spin_Å": 1.93, "neighbours": "1 Mo at 1.93 Å and 2 Hf at 2.13 to 2.21 Å", "spin_on_each_atom": {"HSE06": 0.032, "DD-PBE0": 0.033, "r²SCAN": 0.03, "PBEsol": 0.038}, "spin_in_its_sphere_in_HSE06": {"p": 0.013}, "isotropic_a_MHz": {"HSE06": 0.26, "DD-PBE0": 0.29, "r²SCAN": -2.36, "PBEsol": 1.15}, "core's_part_of_a_in_HSE06_MHz": 2.63, "axial_b_MHz": {"HSE06": -6.94, "DD-PBE0": -6.91, "r²SCAN": -6.69, "PBEsol": -6.6}, "principal_values_in_HSE06_MHz": [-13.6, 8.39, 6.01], "axis_of_b_in_HSE06": "-0.29 0.94 -0.18", "quadrupole_coupling_eQVzz/h_MHz": {"HSE06": -3.19, "DD-PBE0": -3.13, "r²SCAN": -2.93, "PBEsol": -2.66}, "η_in_HSE06": 0.43}, {"nucleus": "¹⁷O", "count": 1, "place_Å": "-0.62 1.47 -1.35", "from_the_nearest_atom_with_the_most_spin_Å": 2.09, "neighbours": "1 Mo at 2.09 Å and 3 Hf at 2.19 to 2.30 Å", "spin_on_each_atom": {"HSE06": 0.03, "DD-PBE0": 0.031, "r²SCAN": 0.033, "PBEsol": 0.038}, "spin_in_its_sphere_in_HSE06": {"p": 0.011}, "isotropic_a_MHz": {"HSE06": 0.41, "DD-PBE0": 0.37, "r²SCAN": -3.28, "PBEsol": 1.02}, "core's_part_of_a_in_HSE06_MHz": 2.24, "axial_b_MHz": {"HSE06": -5.58, "DD-PBE0": -5.6, "r²SCAN": -5.71, "PBEsol": -5.69}, "principal_values_in_HSE06_MHz": [-10.7, 7.26, 4.7], "axis_of_b_in_HSE06": "0.89 0.23 -0.39", "quadrupole_coupling_eQVzz/h_MHz": {"HSE06": -3.0, "DD-PBE0": -2.96, "r²SCAN": -2.82, "PBEsol": -2.66}, "η_in_HSE06": 0.2}, {"nucleus": "¹⁷⁷Hf", "count": 1, "place_Å": "2.42 0.48 2.17", "from_the_nearest_atom_with_the_most_spin_Å": 3.29, "neighbours": "7 O at 2.03 to 2.24 Å", "spin_on_each_atom": {"HSE06": 0.001, "DD-PBE0": 0.001, "r²SCAN": 0.001, "PBEsol": 0.002}, "isotropic_a_MHz": {"HSE06": 9.05, "DD-PBE0": 9.21, "r²SCAN": 9.08, "PBEsol": 10.6}, "axial_b_MHz": {"HSE06": 0.51, "DD-PBE0": 0.52, "r²SCAN": 0.47, "PBEsol": 0.6}, "principal_values_in_HSE06_MHz": [10.1, 8.75, 8.34], "axis_of_b_in_HSE06": "0.70 0.25 0.67"}, {"nucleus": "¹⁷⁷Hf", "count": 1, "place_Å": "-0.47 -2.12 2.61", "from_the_nearest_atom_with_the_most_spin_Å": 3.4, "neighbours": "7 O at 2.04 to 2.28 Å", "spin_on_each_atom": {"HSE06": 0.004, "DD-PBE0": 0.004, "r²SCAN": 0.005, "PBEsol": 0.007}, "spin_in_its_sphere_in_HSE06": {"d": 0.003}, "isotropic_a_MHz": {"HSE06": 6.39, "DD-PBE0": 6.44, "r²SCAN": 5.88, "PBEsol": 6.78}, "axial_b_MHz": {"HSE06": 0.62, "DD-PBE0": 0.63, "r²SCAN": 0.58, "PBEsol": 0.73}, "principal_values_in_HSE06_MHz": [7.63, 6.0, 5.54], "axis_of_b_in_HSE06": "-0.33 0.85 -0.40"}, {"nucleus": "¹⁷O", "count": 1, "place_Å": "-1.52 -1.02 0.92", "from_the_nearest_atom_with_the_most_spin_Å": 2.05, "neighbours": "1 Mo at 2.05 Å and 3 Hf at 2.18 to 2.29 Å", "spin_on_each_atom": {"HSE06": 0.018, "DD-PBE0": 0.018, "r²SCAN": 0.017, "PBEsol": 0.022}, "spin_in_its_sphere_in_HSE06": {"p": 0.002}, "isotropic_a_MHz": {"HSE06": 0.81, "DD-PBE0": 0.73, "r²SCAN": -1.4, "PBEsol": 1.06}, "core's_part_of_a_in_HSE06_MHz": 0.54, "axial_b_MHz": {"HSE06": -3.77, "DD-PBE0": -3.74, "r²SCAN": -3.44, "PBEsol": -3.5}, "principal_values_in_HSE06_MHz": [-6.72, 6.27, 2.89], "axis_of_b_in_HSE06": "0.87 -0.41 0.28", "quadrupole_coupling_eQVzz/h_MHz": {"HSE06": -2.72, "DD-PBE0": -2.7, "r²SCAN": -2.66, "PBEsol": -2.44}, "η_in_HSE06": 0.73}], "agreement_between_methods": {"about": "Each is against HSE06. The overlap is 1 − Σ|s − s′|/Σ(|s| + |s′|) over all atoms, and is 1 where their spins are the same. The counts and the mean are over the shells above that have a principal value of 5 MHz or more in HSE06, and the mean is of the changes' sizes, in the principal value whose axis lies nearest to that of HSE06's largest. DD-PBE0 has nearly HSE06's share of exact exchange in this host, so their agreement is little test.", "DD-PBE0": {"overlap_of_the_atoms'_spins": 0.99, "shells_with_the_same_sign_of_a": "8 of 8", "same_strongest_shell": true, "mean_change_in_the_largest_principal_value_percent": 1}, "r²SCAN": {"overlap_of_the_atoms'_spins": 0.98, "shells_with_the_same_sign_of_a": "5 of 8", "same_strongest_shell": true, "mean_change_in_the_largest_principal_value_percent": 14}, "PBEsol": {"overlap_of_the_atoms'_spins": 0.93, "shells_with_the_same_sign_of_a": "8 of 8", "same_strongest_shell": true, "mean_change_in_the_largest_principal_value_percent": 13}}, "host_crystal": {"space_group": "P2_1/c", "primitive_cell_Å": ["5.1136 0.0000 -0.0068", "0.0000 5.1816 0.0000", "-0.8647 0.0000 5.2237"], "supercell_matrix": [[-1, 2, -1], [1, 2, 1], [2, -1, -1]], "nearest_image_Å": 12.4}, "run_times": ["a rough start in PBEsol or PBEsol+U, an HSE06 relaxation, and the couplings in HSE06 and then in the three other methods, in VASP (144 atoms): 10,262 s on 16 vCPUs (AMD EPYC)."]}